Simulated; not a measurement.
{"formula": "Mn2Al3Si3O11(OH)3", "space_group": "P2_1/m", "property": "relaxed structure and ground state", "method": {"name": "RPBE", "program": "dft", "in_general": "The crystal is relaxed with density functional theory in a plane-wave PAW code, using RPBE, a GGA functional, with spin. DFT starts from a learned potential's guess (PET-MAD or PET-OMat) where that lies near the starting structure, and from the starting structure too where the guess goes far. A few collinear magnetic orders are tried wherever a moment survives, and the relaxation keeps the starting symmetry unless such an order lowers it. All this is at 0 K, for perfectly ordered crystals, without zero-point energy, spin–orbit coupling, a Hubbard U or long-range dispersion forces.", "caveats": ["This is ideal sursassite. The mineral also holds some Ca, Mg and Fe."]}, "values": {"volume_Å3_per_atom": 9.7, "density_g_per_cm3": 3.44, "formation_energy_eV_per_atom": -2.143, "band_gap_eV": 2.87, "least_direct_gap_eV": 2.87, "magnetic_order": "antiferromagnetic", "net_spin_moment_μB_per_formula_unit": 0.0, "largest_atomic_spin_moment_μB": 4.23}, "structure": {"cell": {"a": 8.872, "b": 5.87, "c": 9.897, "beta": 109.72}, "sites": [["Mn", "2e", 0.2567, 0.25, 0.326], ["Mn", "2e", 0.3313, 0.25, 0.691], ["Al", "2a", 0, 0, 0], ["Al", "2b", 0.5, 0, 0], ["Al", "2c", 0, 0, 0.5], ["H", "2e", 0.0515, 0.25, 0.7274], ["H", "2e", 0.2029, 0.25, 0.9678], ["H", "2e", 0.4529, 0.25, 0.174], ["Si", "2e", 0.6604, 0.25, 0.4889], ["Si", "2e", 0.7058, 0.25, 0.8049], ["Si", "2e", 0.808, 0.25, 0.1933], ["O", "2e", 0.061, 0.25, 0.6301], ["O", "2e", 0.0852, 0.25, 0.9247], ["O", "2e", 0.4156, 0.25, 0.0664], ["O", "2e", 0.4981, 0.25, 0.3514], ["O", "2e", 0.5683, 0.25, 0.8877], ["O", "2e", 0.5953, 0.25, 0.6308], ["O", "2e", 0.9144, 0.25, 0.0844], ["O", "2e", 0.9468, 0.25, 0.3605], ["O", "4f", 0.1873, 0.5168, 0.167], ["O", "4f", 0.2265, 0.5133, 0.4992], ["O", "4f", 0.3071, 0.5232, 0.8346]], "relaxed_in": "RPBE", "starting_structure": "a measured one from the Crystallography Open Database", "before_relaxation": {"space_group": "P2_1/m", "cell": {"a": 8.709, "b": 5.794, "c": 9.779, "beta": 108.95}, "sites": [["Mn", "2e", 0.2283, 0.25, 0.3252], ["Mn", "2e", 0.33, 0.25, 0.6869], ["Al", "2a", 0, 0, 0], ["Al", "2b", 0.5, 0, 0], ["Al", "2c", 0, 0, 0.5], ["H", "2e", 0.06, 0.25, 0.731], ["H", "2e", 0.2068, 0.25, 0.966], ["H", "2e", 0.44, 0.25, 0.176], ["Si", "2e", 0.6545, 0.25, 0.4941], ["Si", "2e", 0.7065, 0.25, 0.8067], ["Si", "2e", 0.8072, 0.25, 0.1917], ["O", "2e", 0.0627, 0.25, 0.631], ["O", "2e", 0.0879, 0.25, 0.9272], ["O", "2e", 0.4152, 0.25, 0.0706], ["O", "2e", 0.4888, 0.25, 0.3565], ["O", "2e", 0.5714, 0.25, 0.8935], ["O", "2e", 0.5893, 0.25, 0.6366], ["O", "2e", 0.9141, 0.25, 0.0807], ["O", "2e", 0.9487, 0.25, 0.3515], ["O", "4f", 0.1858, 0.5177, 0.1668], ["O", "4f", 0.2399, 0.5132, 0.4995], ["O", "4f", 0.3093, 0.5246, 0.837]]}}, "measured": ["The calculation began from the structure of COD 9013690 (Nagashima et al., American Mineralogist, 2009, doi:10.2138/am.2009.3223)."], "notes_on_the_results": {"notes": ["Relaxed Mn₂Al₃Si₃O₁₁(OH)₃: space group P2_1/m, 50 atoms in the primitive cell, 9.70 Å³ per atom, 3.44 g/cm³", "Neighbours: Mn1 has 6 O (5 at 2.07 to 2.39 and 1 at 2.88 Å) [3 more O at 3.17 to 3.18 Å]. Mn2 has 7 O at 2.20 to 2.60 Å. Al1 and Al2 have 6 O at 1.87 to 2.05 Å [AlO₆ octahedron, uneven bonds, angles 82 to 98°]. Al3 has 6 O (2 at 1.91, 2 at 1.96 and 2 at 2.01 Å) [AlO₆ octahedron, angles 81 to 99°]. H1 and H2 have 1 O at 0.99 to 1.00 Å, and face 1 O at 1.81 to 1.87 Å (O–H···O 167 to 174°). H3 has 1 O at 1.00 Å, and faces 1 O at 1.66 Å (O–H···O 175°). Si1, Si2 and Si3 have 4 O at 1.61 to 1.70 Å [SiO₄ tetrahedron, angles 103 to 114°]. O1 has 1 H at 1.00 Å, 2 Al at 1.91 Å (Al–O–Al 101°) and 1 Mn at 2.27 Å. O2 and O3 have 1 H at 0.99 to 1.00 Å and 2 Al at 1.87 to 1.91 Å (Al–O–Al 100 to 104°). O4 has 1 Si at 1.61 Å and 1 Mn at 2.07 Å (Si–O–Mn 134°). O5 has 1 Si at 1.68 Å, 2 Al at 2.05 Å and 1 Mn at 2.33 Å. O6 has 2 Si at 1.67 and 1.69 Å (128° apart) and 1 Mn at 2.60 Å. O7 has 1 Si at 1.66 Å and 2 Al at 1.96 Å. O8 has 1 Si at 1.70 Å, 2 Al at 1.96 Å and 1 Mn at 2.88 Å. O9 and O11 have 1 Si at 1.63 to 1.64 Å, 1 Al at 1.91 to 1.93 Å (Si–O–Al 118 to 121°) and 1 Mn at 2.16 to 2.20 Å. O10 has 1 Si at 1.69 Å, 1 Al at 2.01 Å (Si–O–Al 127°) and 2 Mn at 2.38 and 2.39 Å. The shortest Al–Al distance is 2.93 Å, Si–Si 3.01 Å, Al–Si 3.05 Å, Mn–Si 3.13 Å, Mn–Al 3.26 Å and Mn–Mn 3.45 Å.", "Formation energy: −2.143 eV per atom, from α-Mn (space group I-43m, taken as ferrimagnetic, unlike the real metal), fcc Al (space group Fm-3m), H₂ molecules, Si (space group Fd-3m) and O₂ molecules.", "Magnetism: antiferromagnetic, with no net moment. Spins are opposed in all of the Mn1–Mn2 pairs at 3.45 Å and in half at 4.73 Å. The moments within atomic spheres, whose radii are about 0.4 of each atom's shortest bond and so grow with it, are Mn1 ±4.08, Mn2 ±4.23, O4 ±0.04 μB.", "This is the lowest state found from 22 collinear starts. On the structure relaxed from parallel spins, rougher runs with fewer k-points give the states these energies in meV per Mn, by the share of Mn1–Mn2 pairs that are opposed: this order (all at 3.45 Å, half at 4.73 Å, half at 5.94 Å and all at 6.54 Å), −8.0; all at 3.45 Å, half at 4.73 Å, half at 5.94 Å and none at 6.54 Å, −8.0; all at 3.45 Å, none at 4.73 Å, none at 5.94 Å and all at 6.54 Å, −6.6; all at 3.45 Å, all at 4.73 Å, none at 5.94 Å and none at 6.54 Å, −6.3; parallel, 0. With the full k-points, and relaxed only where that promised a gain, this state lies 8.0 meV per Mn below parallel spins. Relaxing this order promised next to no gain, so its structure is the one to which the parallel start relaxed. The list leaves out further states, from −6.1 up.", "Band gap (RPBE): 2.87 eV, direct. That is in the zone of the magnetic cell, which is twice as large as the crystal's primitive cell and folds its bands."]}, "run_times": {"this_calculation": ["The learned potential PET-OMat, first guess at the structure, which DFT may not use (50 atoms): 17 s on 4 vCPUs (AMD EPYC).", "RPBE single point, 28 runs (spin-polarised): from 8 s (50 atoms, 18 k-points, light settings) to 78 s (50 atoms, 96 k-points) on 16 vCPUs, summing to 11 min.", "RPBE single point, 3 runs (50 atoms, 16 k-points, spin-polarised, light settings): 16 to 61 s each on 4 vCPUs, summing to 2.1 min.", "RPBE relaxation (50 atoms, 24 k-points, spin-polarised, 8 steps): 29 s on 16 vCPUs (Intel Xeon).", "RPBE single point with band energies, 2 runs (100 atoms, 48 k-points, spin-polarised): 1.7 min (bands at 53 k-points) and 3.2 min (bands at 80 k-points) on 16 vCPUs (AMD EPYC).", "Together these used 4.4 vCPU-hours."]}}